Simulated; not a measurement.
{"formula": "Ti3TaRh2", "space_group": "P4/mmm", "property": "Bader charges", "method": {"name": "r²SCAN, with Bader's analysis of the density", "program": "our DFT code", "known_error": "In our tests on over 100 crystals, our DFT code's and VASP's mean charges of an element differed by 0.01 e in the median, and by about 0.3 e at most, in perchlorates, where our DFT code's match a calculation with all the electrons."}, "notes": ["Sites are numbered by element in the order of the structure's list, and are given only where an element's atoms differ by 0.05 e or more.", "A Bader charge is not an oxidation state: in a salt it's usually smaller, and in an alloy it also counts how the atoms share the space.", "Our own script averages the atoms' charges, and gives any maximum of the density on a bond between two like atoms of a non-metal or metalloid to those atoms.", "Electrons between the atoms, as in an electride, count as an atom's unless the density has a maximum there.", "The values leave out spin–orbit coupling."], "values": {"mean_charges_e": {"Ti": 1.26, "Ta": -0.8, "Rh": -1.49}, "charges_of_unlike_sites_e": {"Ti1": 1.48, "Ti2": 1.15}, "mean_basin_volumes_Å3": {"Ti": 10.2, "Ta": 21.8, "Rh": 20.5}}, "structure": {"cell": {"a": 3.115, "c": 9.628}, "sites": [["Ti", "1a", 0, 0, 0], ["Ti", "2g", 0, 0, 0.3206], ["Ta", "1d", 0.5, 0.5, 0.5], ["Rh", "2h", 0.5, 0.5, 0.1545]], "relaxed_in": "r²SCAN", "starting_structure": "a calculated one from the Alexandria database"}, "ground_state": {"method": "r²SCAN", "program": "our DFT code", "energy_above_hull_meV_per_atom": 39, "magnetic_order": "none"}, "run_times": {"this_property": ["Our DFT code, r²SCAN single point with Bader charges (6 atoms, 968 k-points): 20 s on 4 vCPUs (Intel Xeon)."]}}